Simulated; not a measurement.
{"formula": "Ti4Sb2N", "space_group": "Pbam", "property": "plasma frequency and Fermi velocity", "method": {"name": "r²SCAN", "program": "The DFT code and BoltzTraP2 26.3.1", "known_error": "In our tests on 28 metals, its plasma frequencies missed the measured ones by 13% in the median and were mostly too high, most of all in the magnets Fe and FeSn, at 1.7 and 2.6 times the measured."}, "notes": ["BoltzTraP2 interpolated the bands from 1778 irreducible k-points. The sums over the Fermi surface are at 300 K, without spin–orbit coupling. The plasma frequency is Drude's, unscreened. All electrons are taken to have one mean free path λ, which isn't calculated. Correlations that make electrons heavier are left out.", "These are the figures of the magnetic order that is given, and can change much with that order."], "caution": "The crystal's structure or ground state is in some doubt; see the notes after the results.", "structure": {"cell": {"a": 6.931, "b": 10.047, "c": 3.394}, "sites": [["Ti", "4g", 0.1692, 0.0657, 0], ["Ti", "4h", 0.1257, 0.8194, 0.5], ["Sb", "4g", 0.0635, 0.3489, 0], ["N", "2b", 0, 0, 0.5]], "relaxed_in": "r²SCAN", "starting_structure": "a calculated one from the Alexandria database"}, "values": {"plasma_frequency_eV": 2.42, "rms_fermi_velocity_1e5_m_per_s": 2.46, "resistivity_times_mean_free_path_1e-16_ohm_m2": 22.7, "lowest_plasma_frequency_eV": 2.0, "highest_plasma_frequency_eV": 2.9, "resistivity_times_mean_free_path_along_best_axis_1e-16_ohm_m2": 16.5, "resistivity_times_mean_free_path_along_worst_axis_1e-16_ohm_m2": 31.3}, "ground_state": {"method": "r²SCAN", "program": "dft", "energy_above_hull_meV_per_atom": 80, "magnetic_order": "antiferromagnetic", "kind_of_order_is_decided_in_this_method": false}, "notes_on_the_results": {"notes": ["The plasma frequency is 2.90 eV along c, 2.27 along a and 2.00 along b, with a root mean square of 2.42. On their own k-mesh, these sums have 0.63 states per eV and atom at the Fermi level.", "The resistivity times λ is 16.5 × 10⁻¹⁶ Ω m² along c, 25.2 along a and 31.3 along b, with a harmonic mean of 22.7.", "The remaining notes are on the crystal's structure and ground state.", "The magnetic order is undecided, since the lowest states are too close to rank with confidence. DFT often gives a metal weak moments that the real one lacks, so this one's may not be real."]}, "run_times": {"this_property": ["r²SCAN single point with band energies, 9 runs (14 atoms, 384 k-points, spin-polarised): from 39 s (bands at 88 k-points) to 81 s (bands at 320 k-points) on 16 vCPUs (Intel Xeon), summing to 9.4 min.", "BoltzTraP2, band interpolation and Boltzmann transport, 4 runs (14 atoms): from 4 s (18 bands, 88 irreducible k-points) to 17 s (20 bands, 1,778 irreducible k-points) on 4 vCPUs (Intel Xeon), summing to 31 s.", "Together these used 2.6 vCPU-hours."]}}